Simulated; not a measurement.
{"formula": "La2Pd3Zn4Al", "space_group": "P-4m2", "property": "electric field gradients and quadrupole couplings", "method": {"name": "r²SCAN", "program": "our DFT code", "known_error": "In our tests on 74 crystals, 83 quadrupole couplings of various elements lay typically 10% from the measured ones, and within 25% four times in five, though small ones can be far off."}, "notes": ["The gradients are for atoms at rest. Vzz is the tensor's principal value of largest size. A coupling is the size of eQVzz/h, for the isotope's tabulated quadrupole moment Q (Stone, IAEA, INDC(NDS)-0833, 2021). A site's number counts its element's sites in the structure's order."], "caution": "Some of these results are doubtful; see the notes after them.", "values": {"sites": {"La": {"Vzz_1e21_V_per_m2": 2.82, "asymmetry": 0.06, "isotope": "139La", "quadrupole_coupling_size_MHz": 14.0, "highest_NQR_line_MHz": 3.01}, "Pd1": {"Vzz_1e21_V_per_m2": -1.3, "asymmetry": 0.0, "isotope": "105Pd", "quadrupole_coupling_size_MHz": 20.7, "highest_NQR_line_MHz": 6.21}, "Pd2": {"Vzz_1e21_V_per_m2": -7.93, "asymmetry": 0.11, "isotope": "105Pd", "quadrupole_coupling_size_MHz": 127, "highest_NQR_line_MHz": 37.9}, "Zn1": {"Vzz_1e21_V_per_m2": -0.1, "asymmetry": 0.0, "isotope": "67Zn", "quadrupole_coupling_size_MHz": 0.29, "highest_NQR_line_MHz": 0.087}, "Zn2": {"Vzz_1e21_V_per_m2": -0.44, "asymmetry": 0.0, "isotope": "67Zn", "quadrupole_coupling_size_MHz": 1.3, "highest_NQR_line_MHz": 0.389}, "Zn3": {"Vzz_1e21_V_per_m2": -2.36, "asymmetry": 0.19, "isotope": "67Zn", "quadrupole_coupling_size_MHz": 6.96, "highest_NQR_line_MHz": 2.07}, "Al": {"Vzz_1e21_V_per_m2": -1.51, "asymmetry": 0.0, "Vzz_axis": "along c", "isotope": "27Al", "quadrupole_coupling_size_MHz": 5.34, "highest_NQR_line_MHz": 1.6}}}, "structure": {"cell": {"a": 4.153, "c": 11.263}, "sites": [["La", "2g", 0, 0.5, 0.2532], ["Pd", "1a", 0, 0, 0], ["Pd", "2g", 0, 0.5, 0.635], ["Zn", "1c", 0.5, 0.5, 0.5], ["Zn", "1d", 0, 0, 0.5], ["Zn", "2g", 0, 0.5, 0.8644], ["Al", "1b", 0.5, 0.5, 0]], "relaxed_in": "r²SCAN", "starting_structure": "a calculated one from the Alexandria database"}, "ground_state": {"method": "r²SCAN", "program": "our DFT code", "energy_above_hull_meV_per_atom": 58, "magnetic_order": "none"}, "notes_on_the_results": {"notes": ["By Löwdin's projections, Al's p orbital along the axis of Vzz holds 1.02 electrons, and the two across it 0.89 each on average. These counts move charge from anions to cations, so they compare only between sites with like neighbours, and to about 0.03 electron. In our tests an imbalance of under 0.2 electron followed the gradient poorly.", "The gradient at Pd1 and Pd2 is what is left of large parts that cancel. In our repeats of gradients over 0.3 × 10²¹ V/m² that passed our other checks, our DFT code's and VASP's sizes differed by over a quarter at 3 of 36 sites of Pd and 12 of 55 of Pt.", "At La, Pd1, Pd2, Zn1, Zn2 and Zn3, a coarser mesh of k-points may change the gradient by up to a quarter, or by 0.04 × 10²¹ V/m² where it is small."]}, "run_times": {"this_property": ["Our DFT code, r²SCAN single point with electric field gradients (10 atoms, 1,960 k-points): 29 s on 16 vCPUs (AMD EPYC).", "Our DFT code, r²SCAN single point with electric field gradients (10 atoms, 968 k-points): 52 s on 4 vCPUs (AMD EPYC).", "Our DFT code, r²SCAN single point (10 atoms, 432 k-points): 46 s on 4 vCPUs (AMD EPYC).", "Together these used 14 vCPU-minutes."]}}